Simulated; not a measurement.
{"formula": "Cs3CuZn2F9", "space_group": "C2/m", "property": "electric field gradients and quadrupole couplings", "method": {"name": "r²SCAN+U (U = 3 eV on Cu)", "program": "dft", "known_error": "In our tests on 74 crystals, none a known magnet or with a U, 83 quadrupole couplings lay typically 10% from the measured ones, but small ones can be far off, and in four salts with nearly degenerate d orbitals Fe's Mössbauer splittings were mostly 1.6 to 3 times too large."}, "notes": ["The gradients are for atoms at rest. Vzz is the tensor's principal value of largest size. A coupling is the size of eQVzz/h, for the isotope's tabulated quadrupole moment Q (Stone, IAEA, INDC(NDS)-0833, 2021). A site's number counts its element's sites in the structure's order.", "The gradients are those of the magnetic state, whose order, uneven filling of the orbitals or slight distortion can give a site a gradient or an asymmetry that the structure's symmetry forbids. Where it makes a site's atoms differ, the largest is given. An NQR line leaves out the hyperfine field of that order, which would split it.", "The remaining notes are on the crystal's structure and ground state.", "In our tests on five chlorides and bromides, the gap in r²SCAN with a U was up to 1.5 eV too narrow. We have tested no fluoride, whose gap may be several eV too narrow.", "r²SCAN+U can choose the wrong magnetic order, or give one to a crystal that really has none.", "With a U, an order of the d orbitals can distort a crystal far more than it really does."], "caution": "The crystal's structure or ground state is in some doubt; see the notes after the results.", "structure": {"cell": {"a": 10.787, "b": 5.899, "c": 7.454, "beta": 94.45}, "sites": [["Cs", "2a", 0, 0, 0], ["Cs", "4i", 0.3324, 0, 0.6558], ["Cu", "2c", 0, 0, 0.5], ["Zn", "4i", 0.3463, 0, 0.1476], ["F", "2b", 0, 0.5, 0], ["F", "4e", 0.25, 0.25, 0], ["F", "4i", 0.135, 0, 0.3603], ["F", "8j", 0.0914, 0.2624, 0.6807]], "relaxed_in": "r²SCAN+U (U = 3 eV on Cu)", "starting_structure": "a calculated one from the Alexandria database"}, "values": {"sites": {"Cs1": {"Vzz_1e21_V_per_m2": -3.98, "asymmetry": 0.25, "isotope": "133Cs", "quadrupole_coupling_size_MHz": 0.33, "highest_NQR_line_MHz": 0.07}, "Cs2": {"Vzz_1e21_V_per_m2": 2.1, "asymmetry": 0.48, "isotope": "133Cs", "quadrupole_coupling_size_MHz": 0.174, "highest_NQR_line_MHz": 0.036}, "Cu": {"Vzz_1e21_V_per_m2": 21.4, "asymmetry": 0.05, "Vzz_axis": "towards a neighbouring F", "isotope": "63Cu", "quadrupole_coupling_size_MHz": 114, "highest_NQR_line_MHz": 56.9}, "Zn": {"Vzz_1e21_V_per_m2": 6.38, "asymmetry": 0.1, "isotope": "67Zn", "quadrupole_coupling_size_MHz": 18.8, "highest_NQR_line_MHz": 5.64}, "F1": {"Vzz_1e21_V_per_m2": 10.9, "asymmetry": 0.02}, "F2": {"Vzz_1e21_V_per_m2": 12.0, "asymmetry": 0.17}, "F3": {"Vzz_1e21_V_per_m2": 11.6, "asymmetry": 0.01}, "F4": {"Vzz_1e21_V_per_m2": 10.9, "asymmetry": 0.09}}}, "ground_state": {"method": "r²SCAN+U", "program": "dft", "energy_above_hull_meV_per_atom": 43, "magnetic_order": "antiferromagnetic"}, "notes_on_the_results": {"notes": ["By Löwdin's projections, Cu's d orbitals hold 9.16 electrons, and dxy + dx²−y² − (dxz + dyz)/2 − dz² is +0.80, with z along the axis of Vzz. These counts move charge from anions to cations, so they compare only between sites with like neighbours, and to about 0.03 electron. A positive imbalance makes Vzz more positive, but uneven p orbitals, which aren't counted, often outweigh it.", "The remaining notes are on the crystal's structure and ground state.", "The crystal's relaxation began in space group P-3m1 with 15 atoms in the primitive cell, and didn't keep that symmetry.", "The electrons with a U may settle in several states, and this is the lowest that a search found in this cell."]}, "run_times": {"this_property": ["r²SCAN+U single point with electric field gradients (30 atoms, 90 k-points, spin-polarised): 40 s on 16 vCPUs (AMD EPYC).", "r²SCAN+U single point (30 atoms, 90 k-points, spin-polarised): 3.3 min on 16 vCPUs (Intel Xeon).", "Together these used 63 vCPU-minutes."]}}